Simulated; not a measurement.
{"series": "a proton's hop in amorphous Al₂O₃, towards the channel's middle, in a stack of amorphous Al₂O₃ on amorphous In₃GaZn₂O₈, by its depth at interface 2, amorphous In₃GaZn₂O₈ over amorphous Al₂O₃", "what_changes": "its depth, and with it the local bonds and strain, which differ from site to site", "about": "These values are gathered from the members' own records, and the series may have further members that aren't given here. A pair of members is compared in the methods that have both. The methods disagree on it if two put it in opposite orders, each by more than any stated margin, and it's otherwise too close to tell if one is within that margin. Signs are counted likewise. A percentage is null where the mean size is within the margin. Agreement between methods doesn't show that they're right.", "quantities": [{"quantity": "the barrier from the start, in eV", "methods_and_checks": ["Plane-wave PAW DFT, with waves that fade out about a cutoff of 510 eV and end at 561, the one k-point (¼, ¼, ¼) and 0.01 eV of Gaussian smearing. A learned potential proposed each route, and r²SCAN and HSE06 each relaxed its ends and its elastic band, unless a member's note says otherwise. The other hybrids are single points on HSE06's path, and the other functionals on r²SCAN's. Each member has its own lowest route, so the partner atoms can differ, as well as what the series changes. A route has a start and an end. Each is this route's own local minimum, with the reactants or the products side by side, and their lowest form can lie well under it. Against 10 measured activation energies of H₂'s reaction with dangling bonds and of the H's loss, with zero-point terms, HSE06 was 0.35 eV off on average (16% of their size). That missed our marks, but beat predicting no change between like cases. The others' mean misses were: HISS 0.36 eV (17%), r²SCAN 0.39 eV (18%). At the Si and Ge of a channel, its barriers counted from H₂ in the gas were on average 0.33 eV too low (21%), and its energies to free an H atom 0.48 eV too high (18%). Some of the measured barriers count from H₂ dissolved in the oxide, which could move that first error by 0.1 eV (6%) either way. Those are all in Si, SiGe, SiC or SiO₂, and no other material's, passivant's or step's energy was checked."], "members": [{"member": "at a depth of 0.4 Å (O136, which was bonded to two Al and two Zn)", "note": "The two paths differ in whether O89–Al143 changes, so some of the functionals' spread may come from that.", "HSE06": 0.59, "HISS": 0.76, "r²SCAN": 0.51}, {"member": "at a depth of 2.1 Å (O73, which was bonded to two Al)", "note": "In HSE06 the program warned that an end may lie above its minimum, which would make the barrier from it too low. The two paths differ in whether Ga15–O203 changes, so some of the functionals' spread may come from that.", "HSE06": 0.83, "HISS": 0.84, "r²SCAN": 0.79}, {"member": "at a depth of 3.2 Å (O235, which was bonded to three Al)", "note": "In HSE06 and r²SCAN the step between the relaxed ends differs from its name, as O269–H271 also breaks. In r²SCAN another route's end, with the products placed otherwise, lies 0.45 eV under this one's, so the barrier from there is that much higher. The two paths differ in whether O134–Al179 changes, so some of the functionals' spread may come from that.", "HSE06": 1.07, "HISS": 1.13, "r²SCAN": 1.01}, {"member": "at a depth of 5.2 Å (O71, which was bonded to three Al)", "HSE06": 0.11, "HISS": 0.13, "r²SCAN": 0.1}], "agreement": {"margin": 0.05, "all methods": {"on_each_member's_sign": {"agree": 4, "disagree": 0}, "on_each_pair's_order": {"agree": 6, "disagree": 0}}, "HISS against HSE06": {"on_each_member's_sign": {"agree": 4, "disagree": 0}, "on_each_pair's_order": {"agree": 6, "disagree": 0}, "mean_difference": 0.065, "mean_absolute_difference_as_percent_of_the_mean_size": 10.0, "mean_absolute_difference_in_changes_between_members_as_percent_of_their_mean_size": 16.7}, "r²SCAN against HSE06": {"on_each_member's_sign": {"agree": 4, "disagree": 0}, "on_each_pair's_order": {"agree": 6, "disagree": 0}, "mean_difference": -0.0475, "mean_absolute_difference_as_percent_of_the_mean_size": 7.3, "mean_absolute_difference_in_changes_between_members_as_percent_of_their_mean_size": 7.4}}}, {"quantity": "the reverse barrier, in eV", "methods_and_checks": ["Plane-wave PAW DFT, with waves that fade out about a cutoff of 510 eV and end at 561, the one k-point (¼, ¼, ¼) and 0.01 eV of Gaussian smearing. A learned potential proposed each route, and r²SCAN and HSE06 each relaxed its ends and its elastic band, unless a member's note says otherwise. The other hybrids are single points on HSE06's path, and the other functionals on r²SCAN's. Each member has its own lowest route, so the partner atoms can differ, as well as what the series changes. A route has a start and an end. Each is this route's own local minimum, with the reactants or the products side by side, and their lowest form can lie well under it. Against 10 measured activation energies of H₂'s reaction with dangling bonds and of the H's loss, with zero-point terms, HSE06 was 0.35 eV off on average (16% of their size). That missed our marks, but beat predicting no change between like cases. The others' mean misses were: HISS 0.36 eV (17%), r²SCAN 0.39 eV (18%). At the Si and Ge of a channel, its barriers counted from H₂ in the gas were on average 0.33 eV too low (21%), and its energies to free an H atom 0.48 eV too high (18%). Some of the measured barriers count from H₂ dissolved in the oxide, which could move that first error by 0.1 eV (6%) either way. Those are all in Si, SiGe, SiC or SiO₂, and no other material's, passivant's or step's energy was checked."], "members": [{"member": "at a depth of 0.4 Å (O136, which was bonded to two Al and two Zn)", "note": "The two paths differ in whether O89–Al143 changes, so some of the functionals' spread may come from that.", "HSE06": 1.11, "HISS": 1.32, "r²SCAN": 1.09}, {"member": "at a depth of 2.1 Å (O73, which was bonded to two Al)", "note": "In HSE06 the program warned that an end may lie above its minimum, which would make the barrier from it too low. The two paths differ in whether Ga15–O203 changes, so some of the functionals' spread may come from that.", "HSE06": 0.25, "HISS": 0.24, "r²SCAN": 0.28}, {"member": "at a depth of 3.2 Å (O235, which was bonded to three Al)", "note": "In HSE06 and r²SCAN the step between the relaxed ends differs from its name, as O269–H271 also breaks. In r²SCAN another route's end, with the products placed otherwise, lies 0.45 eV under this one's, so the barrier from there is that much higher. The two paths differ in whether O134–Al179 changes, so some of the functionals' spread may come from that.", "HSE06": 0.94, "HISS": 1.05, "r²SCAN": 0.94}, {"member": "at a depth of 5.2 Å (O71, which was bonded to three Al)", "HSE06": 0.14, "HISS": 0.16, "r²SCAN": 0.13}], "agreement": {"margin": 0.05, "all methods": {"on_each_member's_sign": {"agree": 4, "disagree": 0}, "on_each_pair's_order": {"agree": 6, "disagree": 0}}, "HISS against HSE06": {"on_each_member's_sign": {"agree": 4, "disagree": 0}, "on_each_pair's_order": {"agree": 6, "disagree": 0}, "mean_difference": 0.0825, "mean_absolute_difference_as_percent_of_the_mean_size": 14.3, "mean_absolute_difference_in_changes_between_members_as_percent_of_their_mean_size": 20.8}, "r²SCAN against HSE06": {"on_each_member's_sign": {"agree": 4, "disagree": 0}, "on_each_pair's_order": {"agree": 6, "disagree": 0}, "mean_difference": 0.0, "mean_absolute_difference_as_percent_of_the_mean_size": 2.5, "mean_absolute_difference_in_changes_between_members_as_percent_of_their_mean_size": 4.4}}}, {"quantity": "the reaction energy, in eV", "methods_and_checks": ["Plane-wave PAW DFT, with waves that fade out about a cutoff of 510 eV and end at 561, the one k-point (¼, ¼, ¼) and 0.01 eV of Gaussian smearing. A learned potential proposed each route, and r²SCAN and HSE06 each relaxed its ends and its elastic band, unless a member's note says otherwise. The other hybrids are single points on HSE06's path, and the other functionals on r²SCAN's. Each member has its own lowest route, so the partner atoms can differ, as well as what the series changes. A route has a start and an end. Each is this route's own local minimum, with the reactants or the products side by side, and their lowest form can lie well under it. Against 10 measured activation energies of H₂'s reaction with dangling bonds and of the H's loss, with zero-point terms, HSE06 was 0.35 eV off on average (16% of their size). That missed our marks, but beat predicting no change between like cases. The others' mean misses were: HISS 0.36 eV (17%), r²SCAN 0.39 eV (18%). At the Si and Ge of a channel, its barriers counted from H₂ in the gas were on average 0.33 eV too low (21%), and its energies to free an H atom 0.48 eV too high (18%). Some of the measured barriers count from H₂ dissolved in the oxide, which could move that first error by 0.1 eV (6%) either way. Those are all in Si, SiGe, SiC or SiO₂, and no other material's, passivant's or step's energy was checked."], "members": [{"member": "at a depth of 0.4 Å (O136, which was bonded to two Al and two Zn)", "note": "The two paths differ in whether O89–Al143 changes, so some of the functionals' spread may come from that.", "HSE06": -0.52, "HISS": -0.55, "r²SCAN": -0.59}, {"member": "at a depth of 2.1 Å (O73, which was bonded to two Al)", "note": "In HSE06 the program warned that an end may lie above its minimum, which would make the barrier from it too low. The two paths differ in whether Ga15–O203 changes, so some of the functionals' spread may come from that.", "HSE06": 0.57, "HISS": 0.6, "r²SCAN": 0.51}, {"member": "at a depth of 3.2 Å (O235, which was bonded to three Al)", "note": "In HSE06 and r²SCAN the step between the relaxed ends differs from its name, as O269–H271 also breaks. In r²SCAN another route's end, with the products placed otherwise, lies 0.45 eV under this one's, so the barrier from there is that much higher. The two paths differ in whether O134–Al179 changes, so some of the functionals' spread may come from that.", "HSE06": 0.12, "HISS": 0.09, "r²SCAN": 0.06}, {"member": "at a depth of 5.2 Å (O71, which was bonded to three Al)", "HSE06": -0.03, "HISS": -0.03, "r²SCAN": -0.02}], "agreement": {"margin": 0.05, "all methods": {"on_each_member's_sign": {"agree": 3, "disagree": 0, "too_close_to_tell": 1}, "on_each_pair's_order": {"agree": 6, "disagree": 0}}, "HISS against HSE06": {"on_each_member's_sign": {"agree": 3, "disagree": 0, "too_close_to_tell": 1}, "on_each_pair's_order": {"agree": 6, "disagree": 0}, "mean_difference": -0.0075, "mean_absolute_difference_as_percent_of_the_mean_size": 7.3, "mean_absolute_difference_in_changes_between_members_as_percent_of_their_mean_size": 6.1}, "r²SCAN against HSE06": {"on_each_member's_sign": {"agree": 3, "disagree": 0, "too_close_to_tell": 1}, "on_each_pair's_order": {"agree": 6, "disagree": 0}, "mean_difference": -0.045, "mean_absolute_difference_as_percent_of_the_mean_size": 16.1, "mean_absolute_difference_in_changes_between_members_as_percent_of_their_mean_size": 7.0}}}]}